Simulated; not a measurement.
{"formula": "TiMoFe4", "space_group": "F-43m", "property": "electric field gradients and quadrupole couplings", "method": {"name": "r²SCAN", "program": "dft", "known_error": "In our tests on 74 crystals, none a known magnet or with a U, 83 quadrupole couplings lay typically 10% from the measured ones, but small ones can be far off, and in four salts with nearly degenerate d orbitals Fe's Mössbauer splittings were mostly 1.6 to 3 times too large."}, "notes": ["The gradients are for atoms at rest. Vzz is the tensor's principal value of largest size.", "The gradients are those of the magnetic state, whose order, uneven filling of the orbitals or slight distortion can give a site a gradient or an asymmetry that the structure's symmetry forbids. Where it makes a site's atoms differ, the largest is given.", "The remaining notes are on the crystal's structure and ground state.", "r²SCAN puts the magnetic metals Cr, Fe and Co too low in energy beside many of their compounds, so one that has been made can seem unstable, most of all where that element is among its competing phases.", "r²SCAN can give a metal moments that are too large, or that the real one lacks, and can choose the wrong order."], "structure": {"cell": {"a": 6.801}, "sites": [["Ti", "4a", 0, 0, 0], ["Mo", "4c", 0.25, 0.25, 0.25], ["Fe", "16e", 0.6247, 0.6247, 0.6247]], "relaxed_in": "r²SCAN", "starting_structure": "a calculated one from the Alexandria database"}, "values": {"sites": {"Ti": {"Vzz_1e21_V_per_m2": 0.0}, "Mo": {"Vzz_1e21_V_per_m2": 0.0}, "Fe": {"Vzz_1e21_V_per_m2": -4.82, "asymmetry": 0.0, "Vzz_axis": "along ⟨111⟩"}}}, "ground_state": {"method": "r²SCAN", "program": "dft", "energy_above_hull_meV_per_atom": 123, "magnetic_order": "ferromagnetic"}, "notes_on_the_results": {"notes": ["Among the atoms of Fe, Vzz lies along 4 different directions.", "By Löwdin's projections, Fe's d orbitals hold 6.75 electrons, and dxy + dx²−y² − (dxz + dyz)/2 − dz² is −0.10, with z along the axis of Vzz. These counts move charge from anions to cations, so they compare only between sites with like neighbours, and to about 0.03 electron. A positive imbalance makes Vzz more positive, but uneven p orbitals, which aren't counted, often outweigh it."]}, "run_times": {"this_property": ["r²SCAN single point with electric field gradients (6 atoms, 17×17×17 k-mesh, spin-polarised): 34 s on 16 vCPUs (AMD EPYC).", "r²SCAN single point with electric field gradients (6 atoms, 13×13×13 k-mesh, spin-polarised): 64 s on 4 vCPUs (AMD EPYC).", "r²SCAN single point (6 atoms, 10×10×10 k-mesh, spin-polarised): 45 s on 4 vCPUs (AMD EPYC).", "Together these used 16 vCPU-minutes."]}}